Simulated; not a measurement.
{"formula": "Sr8Cu8O17", "space_group": "C2/m", "property": "magnetic moments under pressure", "method": {"name": "r²SCAN, from cells of slightly less and more volume with the shape and atoms relaxed, at 0 K", "program": "dft", "known_error": "In our tests of r²SCAN on three strongly magnetic metals, the net moment's fall with pressure was within 12% of the measured one in two of them, but three times too small in YFe₂, and in 29 crystals whose d ln m/d ln V was 1 or more, another meta-GGA found no magnetic order in half, and typically differed by a factor of two in the rest."}, "notes": ["The remaining notes are on the crystal's structure and ground state.", "Without a U, r²SCAN can turn an insulating oxide or halide with moments into a metal.", "r²SCAN can give a metal moments that are too large, or that the real one lacks, and can choose the wrong order."], "values": {"log_moment_slope_with_log_volume": null, "hydrostatic_bulk_modulus_GPa": 116}, "structure": {"cell": {"a": 15.61, "b": 7.761, "c": 8.071, "beta": 118.88}, "sites": [["Sr", "4e", 0.25, 0.25, 0], ["Sr", "4g", 0, 0.2517, 0], ["Sr", "8j", 0.12, 0.2393, 0.5001], ["Cu", "4i", 0.0649, 0, 0.7608], ["Cu", "4i", 0.1886, 0, 0.2464], ["Cu", "4i", 0.3149, 0, 0.7522], ["Cu", "4i", 0.435, 0, 0.2405], ["O", "2c", 0, 0, 0.5], ["O", "4i", 0.0643, 0, 0.2338], ["O", "4i", 0.1971, 0, 0.7661], ["O", "4i", 0.3146, 0, 0.2541], ["O", "4i", 0.4378, 0, 0.7464], ["O", "8j", 0.0674, 0.255, 0.7695], ["O", "8j", 0.1889, 0.2501, 0.2554]], "relaxed_in": "r²SCAN", "starting_structure": "a calculated one from the Materials Project"}, "ground_state": {"method": "r²SCAN", "program": "dft", "energy_above_hull_meV_per_atom": 40, "magnetic_order": "ferrimagnetic", "kind_of_order_is_decided_in_this_method": false}, "notes_on_the_results": {"notes": ["With 2% less and more volume (steps of 0.02 in ln V), and the shape and atoms relaxed, in the same magnetic order, the pressure changes by +2.42 and −2.21 GPa, which is a bulk modulus of 116 GPa. Each 1% of volume changes a by 0.26%, b by 0.22% and c by 0.47%, and the angles too.", "The moments are too weak for a slope, at 0.020 μB per atom. From the squeezed cell to the stretched one, the integral of the spin density's size is 0.013, 0.020 and 0.032 μB per atom."]}, "run_times": {"this_property": ["r²SCAN relaxation in a fixed cell, 12 runs (33 atoms, 245 k-points, spin-polarised): from 1.9 min to 8.1 min (both of those: 3 steps) on 16 vCPUs, summing to 67 min."]}}